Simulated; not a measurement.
{"formula": "AgAlSe2", "space_group": "I-42d", "property": "the gap in a hybrid made for molecules, with unscreened exchange at long range", "method": {"name": "a long-range corrected hybrid, starting from the crystal as relaxed in r²SCAN", "program": "dft", "settings": {"hybrid": "LC-wPBE"}, "run_in": "LC-ωPBE", "as_run": ["The DFT code calculated the crystal as relaxed in r²SCAN, with no atom moved, in LC-ωPBE, which has no exact exchange at short range and 100% at long range, on PBE."], "in_general": "CAM-B3LYP (Yanai et al., 2004) and LC-ωPBE (Vydrov and Scuseria, 2006) lack a crystal's screening. Spin–orbit coupling and zero-point motion are left out. Allowing for those, in our tests CAM-B3LYP's gaps were 1 to 3 eV too wide in semiconductors and main-group oxides, and LC-ωPBE's 4 to 5, reaching 5 and 7 with partly filled d shells. CAM-B3LYP was within about 1 eV in alkali halides and alkaline-earth fluorides. The DFT code gives the levels and the moments. Our own scripts find the band edges, taking levels between the k-mesh's points from a like hybrid of shorter range."}, "notes": ["The DFT code calculated the crystal as relaxed in r²SCAN, with no atom moved, in LC-ωPBE, which has no exact exchange at short range and 100% at long range, on PBE."], "values": {"band_gap_by_LC-ωPBE_in_eV": 7.0}, "structure": {"cell": {"a": 6, "c": 10.939}, "sites": [["Ag", "4a", 0, 0, 0], ["Al", "4b", 0, 0, 0.5], ["Se", "8d", 0.2876, 0.25, 0.125]], "relaxed_in": "r²SCAN", "starting_structure": "a measured one from the Crystallography Open Database"}, "notes_on_the_results": {"notes": ["Band gap (LC-ωPBE): 7.00 eV, direct, at Γ. r²SCAN's own gap is 1.79 eV, and direct."]}, "run_times": {"this_calculation": ["LC-ωPBE single point (8 atoms, 75 k-points): 29 s on 16 vCPUs (AMD EPYC).", "The DFT code, double-range-separated hybrid single point with band energies (8 atoms, 75 k-points, bands at 4 k-points): 41 s on 16 vCPUs (AMD EPYC).", "Together these used 19 vCPU-minutes."]}}